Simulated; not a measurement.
{"formula": "KNa2Sn2I7", "space_group": "Imm2", "property": "orbital make-up of the electronic states", "method": {"name": "r²SCAN+rVV10, with Löwdin's projections of the states", "program": "our DFT code", "known_error": "In our tests on 61 crystals, our DFT code and VASP agreed within 0.05 eV on a centre and 1 point on a share nine times in ten, but another choice of orbitals often changes a share by 10 to 60% of itself, and typically moves a centre by 0.1 eV, or by 0.3 for an early metal's d and 0.7 for a metal's p."}, "notes": ["Our DFT code projects the states on free atoms' orbitals, made orthogonal by Löwdin's method, and our own script averages over energy, so counts and shares are approximate.", "A shell's centre is the mean energy of the middle 80% of its filled states, over all its element's atoms, and its marks are the means around their 10% and 90% points. Its count includes its share of the bonds, so a formally empty shell has one too.", "Energies are from the valence-band top, and states are counted down to −17 eV. A shell may have gaps between its marks, so its centre is a mean and needn't be a level. Weight in a distant band can pull a mark far out, and the centre too.", "The shares of the highest filled and the lowest empty state are means over any states that are degenerate with them. Those within 0.3 eV can differ, since a flatter band nearby can outweigh that state.", "The rest of the states lies in shells that aren't named, such as most elements' outer s, or in no orbital, as between the atoms. Most metals' empty p shells aren't projected on, so their neighbours' counts and shares take in part of that weight.", "These states are calculated without spin–orbit coupling, which would split I 5p and Sn 5p.", "The remaining notes are on the crystal's structure and ground state.", "With spin–orbit coupling a gap in r²SCAN+rVV10 is usually too narrow, so it needn't be nearer the real one than the gap without."], "caution": "The crystal's structure or ground state is in some doubt; see the notes after the results.", "values": {"filled_shells": {"K 3p": {"electrons_per_atom": 6.0, "centre_eV": -14.63, "lower_mark_eV": -14.7, "upper_mark_eV": -14.6}, "Sn 5s": {"electrons_per_atom": 1.9, "centre_eV": -6.12, "lower_mark_eV": -9.0, "upper_mark_eV": -1.0}, "Sn 5p": {"electrons_per_atom": 1.8, "centre_eV": null, "lower_mark_eV": null, "upper_mark_eV": -1.9}, "I 5p": {"electrons_per_atom": 5.4, "centre_eV": -2.53, "lower_mark_eV": -4.0, "upper_mark_eV": -1.6}}, "shares_within_0.3_eV_of_the_valence_band_top_percent": {"I 5p": 56, "Sn 5s": 30, "Sn 5p": 11, "the rest": 3}, "shares_within_0.3_eV_of_the_conduction_band_bottom_percent": {"Sn 5p": 79, "I 5p": 8, "Sn 5s": 1, "the rest": 12}, "shares_of_the_highest_filled_state_percent": {"I 5p": 63, "Sn 5s": 33, "Sn 5p": 2, "the rest": 1}, "shares_of_the_lowest_empty_state_percent": {"Sn 5p": 85, "I 5p": 2, "the rest": 13}}, "structure": {"cell": {"a": 6.275, "b": 24.653, "c": 6.331}, "sites": [["K", "2a", 0, 0, 0], ["Na", "4d", 0, 0.2515, 0.3567], ["Sn", "4d", 0, 0.3753, 0.8685], ["I", "2b", 0, 0.5, 0.8173], ["I", "4d", 0, 0.1202, 0.3498], ["I", "4d", 0, 0.2469, 0.857], ["I", "4d", 0, 0.3821, 0.3401]], "relaxed_in": "r²SCAN+rVV10", "starting_structure": "a calculated one from the Alexandria database"}, "ground_state": {"method": "r²SCAN+rVV10", "program": "our DFT code", "energy_above_hull_meV_per_atom": 45, "magnetic_order": "none"}, "notes_on_the_results": {"notes": ["Part of Sn 5p lies far down, among the s bands, which pull its lower mark down to −12.4 eV, and can pull its centre too, which comes out at −4.42 eV, so neither is given as a value.", "The highest energy at which K 3p holds most of the states is −14.59 eV, and the next band begins 1.25 eV above that.", "The remaining notes are on the crystal's structure and ground state.", "At its size, the gap in r²SCAN+rVV10 is typically 20 to 40% too narrow, by our tests, and can be under half the real one."]}, "run_times": {"this_property": ["Our DFT code, r²SCAN+rVV10 single point with density of states (12 atoms, 4×4×4 k-mesh, 9×9×9 k-mesh for the density of states): 2.5 min on 16 vCPUs (Intel Xeon)."]}}